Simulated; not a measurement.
{"formula": "YbOsB2", "space_group": "Pnma", "property": "Mössbauer parameters", "of": {"nucleus": "189Os"}, "method": {"name": "r²SCAN", "program": "dft", "known_error": "These runs use the DFT code's usual PAW data, as the ground state did."}, "notes": ["The parameters are for atoms at rest. Velocities are for the γ ray of 36.2 keV. The coupling is eQVzz, for the ground level's tabulated quadrupole moment Q of +860 mb (Stone, IAEA, INDC(NDS)-0833, 2021).", "The hyperfine field rests on the calculated magnetic order, leaves out its orbital and dipolar parts, which can be as large, and isn't given as a value. It has hardly been tested at this nucleus, and may be several times off.", "The isomer shift is against a source of ¹⁸⁹Ir, from the density at the nucleus by a straight line that is fitted to the measured shifts of 5 sites. So few sites, none of them in an alloy, make the known error itself unsure, and three of them are complex ions, which we calculated in salts of our own choice. We haven't compared this nucleus's calculated couplings with measured ones.", "Spin–orbit coupling is left out, which can move the gradients at and beside Yb and Os. In our tests it moved some heavy elements' by next to nothing, and Bi's in Bi₂Se₃ by over half.", "The gradients are those of the magnetic state, whose order, uneven filling of the orbitals or slight distortion can give a site a gradient or an asymmetry that the structure's symmetry forbids.", "The remaining notes are on the crystal's structure and ground state.", "r²SCAN binds trivalent Yb too weakly, by about 0.6 eV for each Yb atom beyond its usual error, and divalent YbCl₂ by 0.4, in our tests against measurement. It also puts Yb's filled 4f levels too high, which narrows the gap of a compound of divalent Yb or closes it."], "caution": "The crystal's structure or ground state is in some doubt; see the notes after the results.", "structure": {"cell": {"a": 5.813, "b": 5.234, "c": 6.31}, "sites": [["Yb", "4c", 0.0107, 0.25, 0.1625], ["Os", "4c", 0.1804, 0.25, 0.6874], ["B", "8d", 0.1349, 0.5769, 0.4618]], "relaxed_in": "r²SCAN", "starting_structure": "a calculated one from the Materials Project"}, "values": {"sites": {"Os": {"isomer_shift_mm_per_s": -0.23, "quadrupole_coupling_mm_per_s": 14.85, "Vzz_1e21_V_per_m2": 20.9, "asymmetry": 0.59, "Vzz_axis": "at 88° to its shortest bond (to B)", "contact_hyperfine_field_T": null}}}, "ground_state": {"method": "r²SCAN", "program": "dft", "energy_above_hull_meV_per_atom": 0, "magnetic_order": "antiferromagnetic", "kind_of_order_is_decided_in_this_method": false}, "notes_on_the_results": {"notes": ["At Os the calculation gives a contact hyperfine field of size 1.1 T.", "By Löwdin's projections in the DFT code, Os's d orbitals hold 6.77 electrons, and dxy + dx²−y² − (dxz + dyz)/2 − dz² is −0.22, with z along the axis of Vzz. These counts move charge from anions to cations, so they compare only between sites with like neighbours, and to about 0.03 electron. A positive imbalance makes Vzz more positive, but uneven p orbitals, which aren't counted, often outweigh it.", "The remaining notes are on the crystal's structure and ground state.", "The magnetic order is undecided, since the lowest states are too close to rank with confidence. Only some starts reach its moments, and DFT often gives such a metal moments that the real one lacks, so this one's may not be real.", "Spin–orbit coupling takes the ground state's density of states at the Fermi level from 0.22 to 0.54 per eV per atom. So large a change may come from a sharp peak, and is then unreliable.", "Spin–orbit coupling takes the ground state's largest spin moment from 0.21 to 0.13 μB."]}, "run_times": {"this_property": ["r²SCAN single point with electric field gradients (16 atoms, 1,008 k-points, spin-polarised): 2.3 min on 16 vCPUs (Intel Xeon).", "r²SCAN single point with electric field gradients on a coarser k-mesh as a check (16 atoms, 490 k-points, spin-polarised): 2.8 min on 4 vCPUs (Intel Xeon).", "r²SCAN single point (16 atoms, 490 k-points, spin-polarised): 8.1 min on 16 vCPUs (AMD EPYC).", "Together these used 3.0 vCPU-hours."]}}